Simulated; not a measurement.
{"formula": "InGa7As8", "space_group": "F-43m", "property": "piezoelectric response", "method": {"name": "r²SCAN, from the Berry phases and stresses of strained cells, the Born charges and the vibrations at Γ, at 0 K", "program": "dft", "known_error": "In our tests of r²SCAN on three crystals like wurtzite, d₃₃ was 2 to 20% from the measured one, and a soft crystal's coefficients, or those whose electrons' and atoms' parts largely cancel, can be much further off."}, "notes": ["The coefficients are the independent ones of one domain, in Voigt's notation, with x along a and y in the plane of a and b. e is for a held strain, and d for a free crystal."], "caution": "Some of these results are doubtful; see the notes after them.", "structure": {"cell": {"a": 11.448}, "sites": [["In", "4a", 0, 0, 0], ["Ga", "4b", 0.5, 0.5, 0.5], ["Ga", "24g", 0.0001, 0.25, 0.25], ["As", "16e", 0.1298, 0.1298, 0.1298], ["As", "16e", 0.625, 0.625, 0.625]], "relaxed_in": "r²SCAN", "starting_structure": "an ordered model of a disordered alloy, made by putting other elements into a structure from the Materials Project or the Crystallography Open Database and relaxing it with the learned potential PET-OMat"}, "values": {"largest_longitudinal_e_C_per_m2": 0.27, "largest_longitudinal_d_pC_per_N": 2.4, "largest_shear_d_pC_per_N": 4.1, "size_of_hydrostatic_d_pC_per_N": 0.0, "largest_longitudinal_g_mV_m_per_N": 19.0, "largest_thickness_coupling_k2_percent": 0.4, "largest_shear_thickness_coupling_k2_percent": 0.8, "largest_clamped_film_e31f_C_per_m2": 0.23, "largest_harvesting_figure_GPa": 0.4, "e_C_per_m2": {"e14": -0.23}, "d_pC_per_N": {"d14": -4.1}, "elastic_constants_GPa": {"C11": 111, "C12": 49.4, "C44": 55.9}}, "ground_state": {"method": "r²SCAN", "program": "dft", "energy_above_hull_meV_per_atom": 14, "magnetic_order": "none"}, "notes_on_the_results": {"notes": ["The longitudinal e is largest in size along [111], at −0.27 C/m². Of that, −0.95 comes from the electrons with the atoms held, and +0.68 from the atoms' shifts, to which the vibration at 259 cm⁻¹ (51% Ga and 48% As, by kinetic energy) gives +0.61.", "A plate's most nearly longitudinal thickness vibration has a coupling k² of up to 0.4%, with the plate's normal along [111]. Along it, the static permittivity with the cell held is 14.1, and the stiffness against stretching is 144 GPa. A shear thickness vibration's k² is up to 0.8%, with the normal along [110]. Its motion is along (x, y, z) = (0.00, 0.00, 1.00), with an e of 0.23 C/m² in size and a stiffness at zero field of 55.9 GPa. The static permittivity along that normal is 14.1.", "In a film that its substrate holds in the plane, the transverse coefficient e₃₁,f, which is the charge on its faces for a stretch in the plane, is up to 0.23 C/m² in size, with the film's normal along [001]. With that normal, e₃₁,f is −0.23 C/m² for a stretch along (x, y, z) = (0.71, 0.71, 0.00), against +0.23 for one across that. Of the −0.23, −0.82 comes from the electrons with the atoms held, and +0.59 from the atoms' shifts, to which the vibration at 259 cm⁻¹ (51% Ga and 48% As, by kinetic energy) gives +0.53. The harvesting figure e₃₁,f²/ε is up to 0.4 GPa, with the normal along [001], where the film's relative permittivity is 14.1.", "In size, the largest longitudinal d is 2.4 pC/N, along [111]. The largest voltage coefficient g of a plate with electrodes on its faces, which is d over the free crystal's permittivity, both along its normal, is 19.0 mV m/N, along [111]. The largest shear coefficient of any cut is 4.1 pC/N in size, with the field along [001], and the shear in the plane normal to the field. The crystal isn't polar, so an equal pressure on all sides gives no polarisation.", "The electrons' and the atoms' parts largely cancel, so e and the figures that follow from it are rough.", "The remaining notes are on the crystal's structure and ground state.", "At its size, the gap in r²SCAN is typically 20 to 40% too narrow, by our tests, and can be under half the real one."]}, "run_times": {"this_property": ["r²SCAN DFPT Γ-point phonons, permittivity and Born charges with their ground state (16 atoms, 5×5×5 k-mesh, 5×5×5 k-mesh for the density and further k-points of its own for the field's response): 1.9 min on 16 vCPUs (AMD EPYC).", "r²SCAN single point with Berry-phase polarisation, 3 runs (16 atoms, 6×6×6 k-mesh): 64 to 96 s each on 16 vCPUs (AMD EPYC), summing to 4.2 min.", "Together these used 96 vCPU-minutes."]}}